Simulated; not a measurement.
{"formula": "Na2SrNpF8", "space_group": "I-4m2", "property": "relaxed structure and formation energy", "method": {"name": "r²SCAN+U (U = 1 eV on Np)", "program": "dft", "known_error": "On 18 oxides and halides of Np and Pu in our tests, each left out of the fit of its elements' energies, it missed measured formation enthalpies by 0.04 eV per atom on average, but, partly against estimated enthalpies, it put some halides 0.05 to 0.27 too low."}, "notes": ["A learned potential took the relaxation's first steps, and DFT finished it. No distortion of lower symmetry was looked for, except any that an order of spins or orbitals brings, so the crystal may be unstable against one.", "The values with spin–orbit coupling rest on a further run, with no atom moved and the spins started along c. All the others leave it out.", "The hull is built from a list of measured and predicted phases of these elements, in the same method. Most of those were relaxed by a learned potential and then loosely by DFT, which in a few left the potential's cell as it was.", "The energies of the metals with a U, and of O₂, F₂ and Cl₂, each have a shift that is fitted to measured formation enthalpies.", "In our tests on halides, partly against estimated enthalpies, the method favoured trivalent Np too much, by up to 0.25 eV per atom, which bears on the energy above the hull.", "A label such as Na1 counts that element's sites, in the structure's order.", "The formation energy is relative to bcc Na, fcc Sr (ferromagnetic in r²SCAN, unlike the real metal; the moments lower that metal by about 8 meV per Sr atom), Np's fitted energy and F₂'s fitted energy.", "Our list of phases has no other structure of this formula, so none was compared.", "The moments on neptunium are the spins alone, without the orbital moment, which opposes the spin and is usually as large or larger. The real moments on neptunium, and their order, may be quite different, or they may vanish.", "Neptunium has no stable isotope, so this crystal is radioactive.", "The formation energy isn't corrected for spin–orbit coupling.", "In our tests on NpO₂ and PuO₂, the gap in r²SCAN+U was 0.9 to 1.4 eV too narrow (against the measured gaps in McCleskey et al., J. Appl. Phys. 113, 013515, 2013).", "With spin–orbit coupling a gap in r²SCAN+U is usually too narrow, so it needn't be nearer the real one than the gap without.", "r²SCAN+U can choose the wrong magnetic order, or give one to a crystal that really has none."], "caution": "Some of these results are doubtful; see the notes after them.", "structure": {"cell": {"a": 5.547, "c": 11.181}, "sites": [["Na", "2a", 0, 0, 0], ["Na", "2c", 0, 0.5, 0.25], ["Sr", "2b", 0, 0, 0.5], ["Np", "2d", 0, 0.5, 0.75], ["F", "16j", 0.2355, 0.2618, 0.868]], "relaxed_in": "r²SCAN+U (U = 1 eV on Np)", "before_relaxation": {"source": "a calculated one from the Alexandria database", "space_group": "I-4m2", "cell": {"a": 5.629, "c": 11.29}, "sites": [["Na", "2a", 0, 0, 0], ["Na", "2c", 0, 0.5, 0.25], ["Sr", "2b", 0, 0, 0.5], ["Np", "2d", 0, 0.5, 0.75], ["F", "16j", 0.2341, 0.2647, 0.8676]]}}, "values": {"formation_energy_eV_per_atom": -3.754, "energy_above_hull_meV_per_atom": 0, "band_gap_eV": 2.62, "gap_is_direct": false, "least_direct_gap_eV": 2.64, "density_g_per_cm3": 5.04, "volume_Å3_per_atom": 14.34, "magnetic_order": "ferromagnetic", "kind_of_order_is_decided_in_this_method": false, "net_moment_μB_per_formula_unit": 3.0, "band_gap_with_spin_orbit_eV": 2.4, "dimensions_of_bonding": 3, "is_polar": false, "nearest_neighbours_Å": {"Np–F": 2.28, "Na–F": 2.45, "Sr–F": 2.47}, "neighbours": {"Na1": "8 F at 2.45 Å [NaF₈ cube]", "Na2": "8 F at 2.45 Å [NaF₈ cube]", "Sr": "8 F at 2.47 Å [SrF₈ cube]", "Np": "8 F at 2.28 Å [NpF₈ cube]", "F": "1 Np at 2.28 Å, 2 Na at 2.45 Å and 1 Sr at 2.47 Å"}, "shortest_distances_of_other_pairs_Å": {"Na–Sr": 3.92, "Na–Np": 3.92, "Na–Na": 3.94, "Sr–Np": 3.94}, "lowest_mixture_of_other_formulas": [{"formula": "Na2NpF6", "space_group": "Immm", "share_of_atoms": 0.75, "formation_energy_eV_per_atom": -3.584, "structure_is_from": "our own calculations"}, {"formula": "SrF2", "space_group": "Fm-3m", "share_of_atoms": 0.25, "formation_energy_eV_per_atom": -4.254, "structure_is_from": "the Materials Project"}], "energy_above_that_mixture_meV_per_atom": -2}, "notes_on_the_results": {"notes": ["The lowest orders that were compared lie within 1 meV per magnetic atom of each other, so in this method the crystal would order only below about 10 K, if at all, unless other pairs of spins couple more strongly.", "Through its 8 F, each Na shares edges with 4 Na, 4 Sr and 4 Np. Through its 8 F, Sr shares edges with 8 Na and 4 Np. Through its 8 F, Np shares edges with 8 Na and 4 Sr.", "The magnetic order is undecided, since the lowest states are too close to rank with confidence.", "Occupations of the f shells' natural orbitals, out of 1 for each spin, with U = 1 eV on Np: Np, majority 1.00 × 3, 0.11, 0.06 × 3 and minority 0.10, 0.05 × 3, 0.03 × 3. These 5f orbitals are found without spin–orbit coupling, which would mix them, so the real states are combinations of them.", "The electrons with a U may settle in several states, and this is the lowest that a search found in this cell.", "The band gap is indirect, from the zone-boundary point k = (0.5, 0.5, 0) to the zone-boundary point k = (0.5, 0, 0.5). Both edges of the gap belong to the majority spin. The least direct gap within one spin lies at the zone-boundary point k = (0.5, 0, 0.5). Here k is in the reciprocal axes of the conventional cell."]}, "run_times": {"relaxation_and_ground_state": ["The learned potential PET-OMat, first guess at the structure, which DFT may not use (12 atoms): 15 s on 4 vCPUs (Intel Xeon).", "r²SCAN+U single point, 12 runs: from 14 s (12 atoms, 32 k-points, spin-polarised, light settings) to 71 s (12 atoms, 245 k-points, spin-polarised) on 4 vCPUs (Intel Xeon), summing to 6.2 min.", "r²SCAN+U single point, 2 runs (24 atoms, spin-polarised): 6 s (32 k-points, light settings) and 59 s (128 k-points) on 16 vCPUs.", "r²SCAN+U search for the lowest filling of the orbitals, 2 runs (12 atoms, 16 k-points, spin-polarised, light settings): 12 s each on 4 vCPUs (Intel Xeon).", "r²SCAN+U relaxation (12 atoms, 75 k-points, spin-polarised, 5 steps): 94 s on 4 vCPUs (Intel Xeon).", "r²SCAN+U single point with band energies, 2 runs (12 atoms, 256 k-points, spin-polarised): 11 s (bands at 26 k-points) and 29 s (bands at 38 k-points) on 16 vCPUs.", "r²SCAN+U single point with band energies (12 atoms, 32 k-points, bands at 10 k-points, spin-polarised): 26 s on 4 vCPUs (Intel Xeon).", "r²SCAN+U+SOC single point with band energies (12 atoms, 32 k-points, bands at 10 k-points): 90 s on 4 vCPUs (Intel Xeon).", "r²SCAN+U+SOC single point with band energies (12 atoms, 32 k-points, with a search for the band edges over many further k-points): 60 s on 16 vCPUs (AMD EPYC).", "Together these used 86 vCPU-minutes."]}}